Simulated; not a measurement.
{"formula": "BaCrO4", "space_group": "Pnma", "property": "an insulator's quasiparticle gap, as photoemission measures it", "method": {"name": "G₀W₀, starting from the crystal as relaxed in r²SCAN", "program": "dft", "settings": {"start": "PBE"}, "as_run": ["G₀W₀ from PBE, by the DFT code, on the structure that r²SCAN relaxed in the DFT code, with the screening's full dependence on frequency and without spin–orbit coupling or phonons."], "by_quantity": ["band gap, least direct gap: G₀W₀ from PBE"], "in_general": "One step of many-body perturbation theory corrects a starting functional's band edges for screened exchange and correlation. Excitons, phonons and spin–orbit coupling, which usually lower absorption edges, are left out. Started from r²SCAN it averaged 0.1 eV above 24 simple solids' measured gaps, and started from HSE06 0.3, scattering by 0.2. Those tests extrapolated the basis, where this calculation takes the DFT code's correction for it, and their errors needn't hold where compact d or f levels form a band edge. The DFT code calculates the quasiparticle levels. Our own scripts extrapolate them in k-points, apply the DFT code's correction for the incomplete basis, interpolate the corrections onto the crystal's denser bands, and for heavy atoms may estimate spin–orbit coupling from its effect in r²SCAN.", "caveats": ["One step of GW depends on its start. From PBE it usually leaves gaps too narrow, most with shallow filled d levels, or where it more than doubles PBE's gap."]}, "notes": ["G₀W₀ from PBE, by the DFT code, on the structure that r²SCAN relaxed in the DFT code, with the screening's full dependence on frequency and without spin–orbit coupling or phonons."], "caution": "Some of these results are doubtful; see the notes after them.", "values": {"band_gap_by_G₀W₀_from_PBE_in_eV": 5.05, "least_direct_gap_by_G₀W₀_from_PBE_in_eV": 5.08, "excess_of_the_least_direct_gap_over_the_band_gap_by_G₀W₀_from_PBE_in_eV": 0.03}, "structure": {"cell": {"a": 9.102, "b": 5.534, "c": 7.337}, "sites": [["Ba", "4c", 0.1836, 0.25, 0.1556], ["Cr", "4c", 0.058, 0.25, 0.6939], ["O", "4c", 0.1822, 0.25, 0.5334], ["O", "4c", 0.3907, 0.25, 0.8856], ["O", "8d", 0.0816, 0.0091, 0.8222]], "relaxed_in": "r²SCAN", "starting_structure": "a calculated one from the Materials Project"}, "notes_on_the_results": {"notes": ["Band gap by G₀W₀: 5.05 eV, indirect, from the zone-boundary point k = (0.5, 0, 0.5) to Γ. The least direct gap is 5.08 eV, at Γ. Other k-points, in another valley or along a flat band, lie so near an edge in energy that whether the gap is direct is too close to tell. Taken at face value, the valence band is 0.01 eV lower at a point near k = (0, 0, 0.33) than at the zone-boundary point k = (0.5, 0, 0.5), and the conduction band is 0.03 eV higher at a point near k = (0, 0, 0.33) than at Γ. Here k is in the reciprocal axes of the conventional cell.", "In PBE, G₀W₀'s two edge states lie 2.95 eV apart. With bare exact exchange in place of PBE's exchange and correlation they would lie 14.7 eV apart, so screening takes back 9.6 eV. The quasiparticles' weights Z are 0.73 at the top and 0.74 at the bottom.", "Convergence: 16 k-points, with the screening and the empty bands cut off at 100 eV, give an unconverged 5.52 eV between the final edge states. Extrapolating the mesh, from 8 and 16 points, changes that by −0.01 eV. The DFT code's own correction for the incomplete basis, taken from two further runs on that finer mesh, one without it and one with it and with the program's own choice of bands and screening cutoff, changes those states' separation by −0.46 eV. The numerical error is about ±0.25 eV, mostly from the basis. That error's share from the basis isn't measured for this crystal, but is taken as 40% of the correction, and at least 0.25 eV.", "The compact d levels of Cr converge very slowly with the basis in GW, so where they form a band edge, the gap rests on the DFT code's correction for that basis, and may be off by a few tenths of an eV. But its accuracy isn't established for Cr, where the error may be larger. Spin–orbit coupling changes r²SCAN's gap by under 0.02 eV."], "on_the_method": {"caveats": ["The compact d levels of Cr converge very slowly with the basis in GW, so where they form a band edge, the gap rests on the DFT code's correction for that basis, and may be off by a few tenths of an eV. But its accuracy isn't established for Cr, where the error may be larger.", "The numerical error is about ±0.25 eV, mostly from the basis. That error's share from the basis isn't measured for this crystal, but is taken as 40% of the correction, and at least 0.25 eV."], "uncertainty_of_the_calculation": {"band gap": "0.25 eV"}}}, "run_times": {"this_calculation": ["G₀W₀@PBE quasiparticle energies with their ground state (24 atoms, 8 k-points, 935 bands, 100 eV screening cutoff): 14 min on 4 vCPUs (Intel Xeon).", "G₀W₀@PBE quasiparticle energies with their ground state (24 atoms, 16 k-points, 935 bands, 100 eV screening cutoff): 8.9 min on 16 vCPUs (AMD EPYC).", "G₀W₀@PBE quasiparticle energies without the basis correction, with their ground state (24 atoms, 16 k-points, 935 bands, 100 eV screening cutoff): 30 s on 16 vCPUs (Intel Xeon).", "G₀W₀@PBE quasiparticle energies with the basis correction, with their ground state (24 atoms, 16 k-points, 601 bands, 101 eV screening cutoff): 30 s on 16 vCPUs (Intel Xeon).", "r²SCAN single point with band energies, 2 runs (24 atoms, 24 k-points): 22 s (bands at 1 k-point) and 27 s (bands at 2 k-points) on 4 vCPUs (Intel Xeon).", "r²SCAN+SOC single point with band energies (24 atoms, 24 k-points, with a search for the band edges over many further k-points): 7.4 min on 16 vCPUs (AMD EPYC).", "Together these used 5.6 vCPU-hours."]}}